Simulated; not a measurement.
{"formula": "Zr5Ga2Al", "space_group": "I4/mcm", "property": "electric field gradients and quadrupole couplings", "method": {"name": "r²SCAN", "program": "dft", "known_error": "In our tests on 74 crystals, none a known magnet or with a U, 83 quadrupole couplings lay typically 10% from the measured ones, but small ones can be far off, and in four salts with nearly degenerate d orbitals Fe's Mössbauer splittings were mostly 1.6 to 3 times too large."}, "notes": ["The gradients are for atoms at rest. Vzz is the tensor's principal value of largest size. A coupling is the size of eQVzz/h, for the isotope's tabulated quadrupole moment Q (Stone, IAEA, INDC(NDS)-0833, 2021). A site's number counts its element's sites in the structure's order.", "The gradients are those of the magnetic state, whose order, uneven filling of the orbitals or slight distortion can give a site a gradient or an asymmetry that the structure's symmetry forbids. Where it makes a site's atoms differ, the largest is given. An NQR line leaves out the hyperfine field of that order, which would split it.", "The remaining notes are on the crystal's structure and ground state.", "r²SCAN can give a metal moments that are too large, or that the real one lacks, and can choose the wrong order."], "caution": "Some of these results are doubtful; see the notes after them.", "values": {"sites": {"Zr1": {"Vzz_1e21_V_per_m2": 6.3, "asymmetry": 0.0, "isotope": "91Zr", "quadrupole_coupling_size_MHz": 26.8, "highest_NQR_line_MHz": 8.04}, "Zr2": {"Vzz_1e21_V_per_m2": 1.08, "asymmetry": 0.23, "isotope": "91Zr", "quadrupole_coupling_size_MHz": 4.61, "highest_NQR_line_MHz": 1.37}, "Ga": {"Vzz_1e21_V_per_m2": -4.17, "asymmetry": 0.68, "isotope": "69Ga", "quadrupole_coupling_size_MHz": 17.2, "highest_NQR_line_MHz": 9.25}, "Al": {"Vzz_1e21_V_per_m2": 0.29, "asymmetry": 0.0, "Vzz_axis": "along c (towards a neighbouring Zr)", "isotope": "27Al", "quadrupole_coupling_size_MHz": 1.03, "highest_NQR_line_MHz": 0.31}}}, "structure": {"cell": {"a": 7.235, "c": 12.665}, "sites": [["Zr", "4c", 0, 0, 0], ["Zr", "16l", 0.168, 0.668, 0.1499], ["Ga", "8h", 0.3718, 0.8718, 0], ["Al", "4a", 0, 0, 0.25]], "relaxed_in": "r²SCAN", "starting_structure": "a calculated one from the Alexandria database"}, "ground_state": {"method": "r²SCAN", "program": "dft", "energy_above_hull_meV_per_atom": 53, "magnetic_order": "ferromagnetic"}, "notes_on_the_results": {"notes": ["By Löwdin's projections, Al's p orbital along the axis of Vzz holds 0.91 electrons, and the two across it 0.90 each on average. These counts move charge from anions to cations, so they compare only between sites with like neighbours, and to about 0.03 electron. In our tests an imbalance of under 0.2 electron followed the gradient poorly.", "At Zr1, Zr2 and Ga, a coarser mesh of k-points may change the gradient by up to a quarter, or by 0.04 × 10²¹ V/m² where it is small."]}, "run_times": {"this_property": ["r²SCAN single point with electric field gradients, 2 runs (16 atoms, spin-polarised): 37 s (600 k-points) and 46 s (256 k-points) on 16 vCPUs.", "r²SCAN single point (16 atoms, 256 k-points, spin-polarised): 60 s on 16 vCPUs (Intel Xeon).", "Together these used 38 vCPU-minutes."]}}